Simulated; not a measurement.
{"formula": "Sc12Co6Ge", "space_group": "Im-3", "property": "relaxed structure and formation energy", "method": {"name": "r²SCAN", "program": "dft", "known_error": "On magnetic metals in our tests, it missed measured formation enthalpies by 0.08 eV per atom and volumes by 2% on average. Its competing phases and elements may have used any of our builds. Put on one zero, their energies agreed within 0.13 meV per atom in nine of ten, but about one magnetic run in fifty ended in another state."}, "notes": ["A learned potential took the relaxation's first steps, and DFT finished it. No distortion of lower symmetry was looked for, except any that an order of spins or orbitals brings, so the crystal may be unstable against one.", "The hull is built from a list of measured and predicted phases of these elements, in the same method. Most of those were relaxed by a learned potential and then loosely by DFT, which in a few left the potential's cell as it was.", "In our tests the cohesive energies of 22 transition metals missed by 0.4 eV per atom on average, and a compound carries its elements' errors in proportion.", "The states at the Fermi level are averaged over about 0.1 eV.", "The formation energy is relative to hcp Sc (ferromagnetic in r²SCAN, unlike the real metal; the moments lower that metal by about 40 meV per Sc atom), ferromagnetic fcc Co (lower in r²SCAN than its usual form) and diamond Ge.", "Our list of phases has no other structure of this formula, so none was compared.", "r²SCAN puts the magnetic metals Cr, Fe and Co too low in energy beside many of their compounds, so one that has been made can seem unstable, most of all where that element is among its competing phases. In our tests, the formation energies of CoSb, Co₂P, Zr₂Co, HfCo₂, FeGe, FeSi and Cr₃Si lay about 0.1 to 0.2 eV per atom above measured ones, but those of Pt's alloys with Cr or Fe (CrPt₃, FePt, FePt₃ and Fe₃Pt) lay about as far below.", "r²SCAN can give a metal moments that are too large, or that the real one lacks, and can choose the wrong order."], "values": {"formation_energy_eV_per_atom": -0.253, "energy_above_hull_meV_per_atom": 63, "cohesive_energy_eV_per_atom": 4.49, "band_gap_eV": 0.0, "states_at_fermi_level_per_eV_per_atom": 0.41, "unenhanced_sommerfeld_coefficient_mJ_per_K2_per_mol_of_atoms": 0.97, "density_g_per_cm3": 4.53, "volume_Å3_per_atom": 18.61, "magnetic_order": "ferrimagnetic", "kind_of_order_is_decided_in_this_method": true, "net_moment_μB_per_formula_unit": 0.48, "dimensions_of_bonding": 3, "is_polar": false, "nearest_neighbours_Å": {"Co–Co": 2.13, "Sc–Co": 2.46, "Sc–Ge": 3.15}, "neighbours": {"Sc": "4 Co (1 at 2.46, 2 at 2.75 and 1 at 3.11 Å), 1 Ge at 3.15 Å and 9 Sc (8 at 3.27 and 1 at 3.51 Å)", "Co": "1 Co at 2.13 Å and 8 Sc (2 at 2.46, 4 at 2.75 and 2 at 3.11 Å)", "Ge": "12 Sc at 3.15 Å [icosahedron]"}, "lowest_mixture_of_other_formulas": [{"formula": "ScCo", "space_group": "Pm-3m", "share_of_atoms": 0.632, "formation_energy_eV_per_atom": -0.295, "structure_is_from": "the Materials Project"}, {"formula": "Sc", "share_of_atoms": 0.228}, {"formula": "Sc5Ge3", "space_group": "P6_3/mcm", "share_of_atoms": 0.14, "formation_energy_eV_per_atom": -0.919, "structure_is_from": "the Materials Project"}], "energy_above_that_mixture_meV_per_atom": 63}, "structure": {"cell": {"a": 8.91}, "sites": [["Sc", "24g", 0, 0.197, 0.2939], ["Co", "12e", 0.1196, 0, 0.5], ["Ge", "2a", 0, 0, 0]], "relaxed_in": "r²SCAN", "before_relaxation": {"source": "a calculated one from the Alexandria database", "space_group": "Im-3", "cell": {"a": 8.921}, "sites": [["Sc", "24g", 0, 0.1979, 0.294], ["Co", "12e", 0.1208, 0, 0.5], ["Ge", "2a", 0, 0, 0]]}}, "notes_on_the_results": {"notes": ["The relaxed crystal is itself among the listed phases, one from Alexandria."]}, "run_times": {"relaxation_and_ground_state": ["The learned potential PET-OMat, first guess at the structure, which DFT may not use (19 atoms): 8 s on 4 vCPUs (Intel Xeon).", "r²SCAN single point, 4 runs (19 atoms): from 11 s (5×5×5 k-mesh, light settings) to 27 s (256 k-points) on 4 vCPUs (AMD EPYC), summing to 81 s.", "r²SCAN single point, 7 runs (spin-polarised): from 11 s (19 atoms, 6×6×6 k-mesh, light settings) to 80 s (38 atoms, 128 k-points) on 16 vCPUs (AMD EPYC), summing to 4.2 min.", "r²SCAN relaxation, 6 runs: from 10 s (19 atoms, 5×5×5 k-mesh, 5 steps) to 66 s (38 atoms, 54 k-points, spin-polarised, 5 steps) on 16 vCPUs (AMD EPYC), summing to 3.1 min.", "r²SCAN single point (19 atoms, 5×5×5 k-mesh, spin-polarised, light settings): 3.3 min on 16 vCPUs (AMD EPYC).", "r²SCAN single point with band energies, 4 runs (19 atoms, 256 k-points, spin-polarised): from 34 s (bands at 38 k-points) to 44 s (bands at 76 k-points) on 16 vCPUs (AMD EPYC), summing to 2.5 min.", "Together these used 3.6 vCPU-hours."]}}